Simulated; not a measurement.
{"formula": "CaMg11Rh", "space_group": "C2/m", "property": "orbital make-up of the electronic states", "method": {"name": "r²SCAN, with Löwdin's projections of the states", "program": "our DFT code", "known_error": "In our tests on 61 crystals, our DFT code and VASP agreed within 0.05 eV on a centre and 1 point on a share nine times in ten, but another choice of orbitals often changes a share by 10 to 60% of itself, and typically moves a centre by 0.1 eV, or by 0.3 for an early metal's d and 0.7 for a metal's p."}, "notes": ["Our DFT code projects the states on free atoms' orbitals, made orthogonal by Löwdin's method, and our own script averages over energy, so counts and shares are approximate.", "A shell's centre is the mean energy of the middle 80% of its filled states, over all its element's atoms, and its marks are the means around their 10% and 90% points. Its count includes its share of the bonds, so a formally empty shell has one too.", "Energies are from the Fermi level, and states are counted down to −12 eV. A shell may have gaps between its marks, so its centre is a mean and needn't be a level. Weight in a distant band can pull a mark far out, and the centre too.", "Densities of states are of both spins, and are converged to about 5%, except beside narrow peaks and in dips. Those at the Fermi level are averaged over about 0.1 eV, so beside a steep edge they take in its tail.", "The empty d shell of Ca is projected on for the shares, and not for the counts.", "The d shell of Ca is wide enough to take in part of the neighbours' states, so its weight at the Fermi level can be too high."], "caution": "Some of these results are doubtful; see the notes after them.", "values": {"filled_shells": {"Rh 4d": {"electrons_per_atom": 9.0, "centre_eV": -2.05, "lower_mark_eV": -3.0, "upper_mark_eV": -1.0}}, "states_at_the_fermi_level_per_eV_per_atom": 0.49, "mean_states_per_eV_per_atom_in_ranges_from_the_fermi_level": {"−1.5 to 0 eV": 0.48, "−0.3 to 0 eV": 0.41, "0 to 0.3 eV": 0.53, "0 to 1.5 eV": 0.39}, "shares_at_the_fermi_level_percent": {"Ca 3d": 17, "Rh 4d": 8, "the rest": 76}, "states_at_the_fermi_level_per_eV_per_atom_of_its_element": {"Ca 3d": 1.08, "Rh 4d": 0.48}}, "structure": {"cell": {"a": 5.734, "b": 14.284, "c": 7.675, "beta": 111.45}, "sites": [["Ca", "2a", 0, 0, 0], ["Mg", "2c", 0, 0, 0.5], ["Mg", "4e", 0.25, 0.25, 0], ["Mg", "8j", 0.0938, 0.3968, 0.224], ["Mg", "8j", 0.199, 0.1666, 0.3628], ["Rh", "2d", 0, 0.5, 0.5]], "relaxed_in": "r²SCAN", "starting_structure": "a calculated one from the Alexandria database"}, "ground_state": {"method": "r²SCAN", "program": "our DFT code", "energy_above_hull_meV_per_atom": 43, "magnetic_order": "none"}, "notes_on_the_results": {"notes": ["Within 1.5 eV of the Fermi level the density of states, per eV and atom and averaged over about 0.1 eV, is highest (0.58) at the lower end of that range. Within 1.5 eV of the Fermi level it is lowest (0.32) at +1.05 eV.", "The rest of the states lies in shells that aren't named, such as most elements' outer s, or in no orbital, as between the atoms. At the Fermi level it is so large that the named shells are a poor description. Most metals' empty p shells aren't projected on, so their neighbours' counts and shares take in part of that weight."]}, "run_times": {"this_property": ["Our DFT code, r²SCAN single point with density of states, 2 runs (13 atoms, 245 k-points, 1,521-point k-mesh for the density of states): 54 to 55 s each on 16 vCPUs (AMD EPYC).", "Of these, the runs added for the analysis of the shells (methods run: r²SCAN) used 15 vCPU-minutes.", "Of these, the runs added for the analysis of the Fermi level (methods run: r²SCAN) used 14 vCPU-minutes.", "A calculation may also rest on runs that weren't added for it."]}}